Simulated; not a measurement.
{"formula": "ScNiGa2", "space_group": "Cmcm", "property": "orbital make-up of the electronic states", "method": {"name": "r²SCAN, with Löwdin's projections of the states", "program": "our DFT code", "known_error": "In our tests on 61 crystals, our DFT code and VASP agreed within 0.05 eV on a centre and 1 point on a share nine times in ten, but another choice of orbitals often changes a share by 10 to 60% of itself, and typically moves a centre by 0.1 eV, or by 0.3 for an early metal's d and 0.7 for a metal's p."}, "notes": ["Our DFT code projects the states on free atoms' orbitals, made orthogonal by Löwdin's method, and our own script averages over energy, so counts and shares are approximate.", "A shell's centre is the mean energy of the middle 80% of its filled states, over all its element's atoms, and its marks are the means around their 10% and 90% points. Its count includes its share of the bonds, so a formally empty shell has one too.", "Energies are from the Fermi level, and states are counted down to −12 eV, or −17 for Sc 3d, Ga 4s and Ga 4p. A shell may have gaps between its marks, so its centre is a mean and needn't be a level. Weight in a distant band can pull a mark far out, and the centre too.", "Densities of states are of both spins, and are converged to about 5%, except beside narrow peaks and in dips. Those at the Fermi level are averaged over about 0.1 eV, so beside a steep edge they take in its tail.", "The rest of the states lies in shells that aren't named, such as most elements' outer s, or in no orbital, as between the atoms. Most metals' empty p shells aren't projected on, so their neighbours' counts and shares take in part of that weight.", "The d shell of Sc is wide enough to take in part of the neighbours' states, so its weight in the filled states and at the Fermi level can be too high."], "structure": {"cell": {"a": 4.015, "b": 9.507, "c": 6.41}, "sites": [["Sc", "4c", 0, 0.0755, 0.25], ["Ni", "4c", 0, 0.7931, 0.25], ["Ga", "8f", 0, 0.3621, 0.0506]], "relaxed_in": "r²SCAN", "starting_structure": "a measured one from the Crystallography Open Database"}, "values": {"filled_shells": {"Sc 3d": {"electrons_per_atom": 1.9, "centre_eV": -2.01, "lower_mark_eV": -6.1, "upper_mark_eV": -0.3}, "Ni 3d": {"electrons_per_atom": 8.8, "centre_eV": -2.08, "lower_mark_eV": -3.2, "upper_mark_eV": -1.1}, "Ga 4s": {"electrons_per_atom": 1.1, "centre_eV": -6.86, "lower_mark_eV": -9.6, "upper_mark_eV": -2.6}, "Ga 4p": {"electrons_per_atom": 2.4, "centre_eV": -3.25, "lower_mark_eV": -7.6, "upper_mark_eV": -0.7}}, "states_at_the_fermi_level_per_eV_per_atom": 0.37, "mean_states_per_eV_per_atom_in_ranges_from_the_fermi_level": {"−1.5 to 0 eV": 0.67, "−0.3 to 0 eV": 0.48, "0 to 0.3 eV": 0.29, "0 to 1.5 eV": 0.42}, "shares_at_the_fermi_level_percent": {"Sc 3d": 41, "Ga 4p": 29, "Ni 3d": 21, "Ga 4s": 3, "the rest": 6}, "states_at_the_fermi_level_per_eV_per_atom_of_its_element": {"Sc 3d": 0.61, "Ni 3d": 0.3, "Ga 4s": 0.02, "Ga 4p": 0.21}}, "ground_state": {"method": "r²SCAN", "program": "our DFT code", "energy_above_hull_meV_per_atom": 0, "magnetic_order": "none"}, "notes_on_the_results": {"notes": ["Within 1.5 eV of the Fermi level the density of states, per eV and atom and averaged over about 0.1 eV, is highest (0.99) at the lower end of that range. Within 1.5 eV of the Fermi level it is lowest (0.20) at +0.65 eV."]}, "run_times": {"this_property": ["Our DFT code, r²SCAN single point with density of states (8 atoms, 600 k-points, 3,240-point k-mesh for the density of states): 26 s on 16 vCPUs (AMD EPYC)."]}}